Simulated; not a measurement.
{"film": "borosilicate glass with four B to 15 Si", "guest": "Al", "charge": "+1", "method": "Plane-wave PAW DFT in our DFT code, at Γ, in fixed periodic cells with one added atom of the guest. Many starts were proposed by a learned potential, and r²SCAN found every structure here, with a cutoff of 330 eV, coarse grids and a held total spin. Energies are single points at those structures, with a free spin and the program's search for lower electronic states, in r²SCAN, r²SCAN+rVV10 and PBEsol at 570 eV, and in HSE06 and DD-PBE0 at 510 eV. (The cutoffs are smooth, and the program's warnings quote their upper ends, 10% higher.) Another method may prefer another site, spin or path than r²SCAN's. DD-PBE0 is PBE0 with 1/ε∞ of exact exchange, here 0.47. A full shell with a wide gap was tested for a magnetic state only in r²SCAN. There is no spin–orbit coupling, and no thermal or zero-point term. A cell's highest filled and lowest empty Kohn–Sham levels are given where they lie at the guest, shifted for its images, which can put them outside the gap.", "cells": "The film is modelled by 5 periodic cells, with no surface, which were chosen from 12 for a low energy and a wide gap. Each was built from chosen groups, with no dangling bond, by Wooten, Winer and Weaire's bond switching on our own rough springs, at a chosen 2.12 g/cm³, so its chemistry is assumed, and a deposited film has more defects. The learned potential PET-MAD-S 1.6 then relaxed each, with or without a brief anneal, and kept whichever of 40 or more local disturbances lowered it, and r²SCAN+rVV10 relaxed it to zero stress. This record uses 2 of them.", "check_against_measurements": "This film and charge haven't been checked. In the method's main check, which it missed, singly charged ions' barriers in SiO₂ and As₂Se₃ were about a quarter too low. Six looser comparisons were from 56% too low to 31% too high, and four disputed or doubtful measurements were missed by factors of 2 to 9.", "known_errors": "Cells' barriers scatter by a median 21% of their mean. A missed chain leaves a barrier too high, and a missed site too low. Searched twice as hard from another seed, 11 barriers under 2.8 eV moved by a mean of 7% (37% at worst). Higher ones are usually too high: 11 moved by a mean of 12% (39% at worst), mostly downwards. The RPA, at r²SCAN's structures, differed from 113 full shells' barriers by a mean of 4%, and VASP's r²SCAN from 14 barriers by 1%. In cells four times as large, 9 barriers at charge +1 moved by a mean of 1.4%, and 3 other saddles weren't found again. Real films have rarer and deeper traps, and other defects, than a few small cells do.", "film_alone": {"atoms_in_a_cell": {"Si": 30, "B": 8, "O": 72}, "density_g_per_cm3": 2.11, "r²SCAN_permittivity_at_Γ_as_a_median_of_three_cells": {"static": 3.62, "optical": 2.11}, "gap_at_Γ_eV": {"r²SCAN": 6.36, "r²SCAN+rVV10": 6.22, "PBEsol": 5.68, "HSE06": 7.48, "DD-PBE0": 10.54}}, "definitions": "A cell's barrier is the highest top on the lowest chain of hops found that takes the guest from its lowest site to a site at least 10 Å away, and counts from the lowest site. The search, in r²SCAN, pulled the guest from the low sites in many directions, ran elastic bands between some of them, converged the saddles that mattered, and relaxed to both sides of each. The other methods were run only at the first site and r²SCAN's one or two highest tops, so they can miss their own highest. It's that atom's own barrier, with no field and no other defect. The charge is the whole cell's, and the barrier has no correction for its images. The film's strain energy is that of its atoms as they stand, with the guest taken away, over the untouched film. Its lasting change compares the last site with the first, each emptied and relaxed. Two of the film's atoms count as bonded up to 0.33 Å over their covalent radii's sum, unless both are Si, Ge, B or P and they share two or more N, O or C neighbours. A bond is listed as broken or made only if their distance also changes by over 0.5 Å, and a metal's contacts with metals, Si or Ge aren't listed.", "this_charge's_mean_energy_over_the_stablest_at_mid-gap_eV": {"r²SCAN": 0.0, "HSE06": 0.0}, "mean_barrier_eV": {"r²SCAN": 2.37, "r²SCAN+rVV10": 2.37, "PBEsol": 2.22, "HSE06": 2.35, "DD-PBE0": 2.46}, "methods_spread_percent_of_r²SCAN's": 10, "methods_agree_on_the_cells'_order": true, "rates": {"about": "log₁₀ of the rate a second of such a move, from each method's mean barrier, with an assumed prefactor of 10¹³ a second, no field, and the film and the charge unchanged. An error of 0.2 eV is 1.5 powers of ten at 400 °C.", "100 °C": {"r²SCAN": -19.0, "r²SCAN+rVV10": -19.0, "PBEsol": -17.0, "HSE06": -18.7, "DD-PBE0": -20.2, "r²SCAN's_slowest_and_fastest_cells": [-23.4, -14.5]}, "400 °C": {"r²SCAN": -4.7, "r²SCAN+rVV10": -4.7, "PBEsol": -3.6, "HSE06": -4.6, "DD-PBE0": -5.4, "r²SCAN's_slowest_and_fastest_cells": [-7.2, -2.2]}}, "by_cell": {"cell 1": {"search": "4 paths that a learned potential proposed, 169 pulls (26 of them drawing together atoms of the film that had lost a bond) and 17 bands met 96 sites and 21 converged saddles, in 13,869 force calls, of which the last 4,036 gained little or nothing.", "barrier_eV": {"r²SCAN": 2.7, "r²SCAN+rVV10": 2.69, "PBEsol": 2.57, "HSE06": 2.69, "DD-PBE0": 2.78, "RPA on r²SCAN's orbitals, at Γ only, with a screening cutoff of 400 eV": 2.8}, "r²SCAN": {"lowest_site": {"film's_bonds_changed": {"broken": {"Si–O": 2}}, "neighbours_Å": "O 1.69, O 1.79, O 1.83, O 1.92, O 2.08", "guest's_Bader_charge_e": 2.6, "cell's_moment_μB": 0, "highest_filled_level": {"over_the_film's_valence_edge_eV": 0.53, "share_on_the_guest": 0.01}, "lowest_empty_level": {"over_the_film's_valence_edge_eV": 5.36, "share_on_the_guest": 0.02}, "film's_strain_energy_eV": 10.65, "atoms_within_3.6_Å_of_the_guest_xyz": "O 0.19 1.18 -1.19; O 0.72 -1.60 -0.35; O -1.60 -0.84 -0.30; O -0.74 1.15 1.35; O 1.55 0.64 1.23; Si 0.68 1.88 1.86; B -2.87 -0.28 -0.32; Si 1.59 -2.27 0.88; Si -1.16 -2.54 -1.00; O 0.64 -2.00 2.16; Si 0.08 1.36 -2.77; O -3.04 1.00 0.14; Si -2.33 1.72 1.39; Si 3.15 0.16 1.11; O 2.99 -1.44 1.03; O -0.96 0.31 -3.42; O 1.02 3.24 1.12; O -1.26 -2.15 -2.60"}, "highest_top": {"distance_from_the_lowest_site_Å": 2.2, "film's_bonds_changed_since_then": {"made": {"Si–O": 1}}, "neighbours_Å": "O 1.66, O 2.18, Si 2.26", "guest's_Bader_charge_e": 2.24, "cell's_moment_μB": 0, "lowest_empty_level": {"over_the_film's_valence_edge_eV": 3.54, "share_on_the_guest": 0.55}, "film's_strain_energy_eV": 7.05, "atoms_within_3.6_Å_of_the_guest_xyz": "O 1.44 -0.73 0.38; O -1.29 0.51 -1.68; Si -1.64 1.52 -0.28; O 0.26 -0.66 2.64; Si 1.76 -0.86 1.99; O -3.11 1.25 0.25; O -1.37 3.04 -0.72"}, "hops": [{"top_eV": 1.57, "neighbours_at_the_top_Å": "O 1.66, O 1.75, O 1.81, O 1.87", "next_site_eV": 1.02, "neighbours_there_Å": "O 1.68, O 1.70, O 1.79, O 1.87", "guest_moves_Å": 1.9, "film's_largest_move_Å": 1.5, "lesser_sites_passed": 1}, {"top_eV": 2.23, "neighbours_at_the_top_Å": "O 1.70, O 1.71, O 1.74, O 2.00", "next_site_eV": 1.95, "neighbours_there_Å": "O 1.68, O 1.70, O 1.88, O 1.95", "guest_moves_Å": 0.4, "film's_largest_move_Å": 2.9, "lesser_sites_passed": 2}, {"top_eV": 2.67, "top_is": "the highest point of a pull or a band, as no saddle converged", "neighbours_at_the_top_Å": "O 1.68, O 1.69, O 1.95, O 2.08, Si 2.27", "next_site_eV": 0.96, "neighbours_there_Å": "O 1.68, O 1.70, Si 2.40", "guest_moves_Å": 0.7, "film's_largest_move_Å": 1.8}, {"top_eV": 2.7, "neighbours_at_the_top_Å": "O 1.66, O 2.18, Si 2.26", "next_site_eV": 0.98, "neighbours_there_Å": "O 1.75, O 1.91, O 1.96, Si 2.39", "guest_moves_Å": 1.8, "film's_largest_move_Å": 1.1}, {"top_eV": 2.64, "neighbours_at_the_top_Å": "O 1.89, O 2.02, O 2.05, Si 2.50", "next_site_eV": 0.88, "neighbours_there_Å": "O 2.20, O 2.25", "guest_moves_Å": 4.0, "film's_largest_move_Å": 1.4, "lesser_sites_passed": 1}, {"top_eV": 1.3, "neighbours_at_the_top_Å": "O 2.09", "next_site_eV": 0.76, "neighbours_there_Å": "O 2.13, O 2.15", "guest_moves_Å": 8.1, "film's_largest_move_Å": 0.3, "lesser_sites_passed": 2}], "film's_bonds_changed_at_the_end": {"made": {"Si–O": 2}}, "lasting_change_in_the_film_eV": 0.0}}, "cell 2": {"search": "9 paths that a learned potential proposed, 471 pulls (51 of them drawing together atoms of the film that had lost a bond) and 23 bands met 158 sites and 46 converged saddles, in 27,374 force calls, of which the last 4,159 gained little or nothing.", "barrier_eV": {"r²SCAN": 2.04, "r²SCAN+rVV10": 2.05, "PBEsol": 1.87, "HSE06": 2.01, "DD-PBE0": 2.14}, "r²SCAN": {"lowest_site": {"film's_bonds_changed": {"broken": {"Si–O": 2}}, "neighbours_Å": "O 1.70, O 1.72, O 1.91, O 1.95, O 2.18", "guest's_Bader_charge_e": 2.6, "cell's_moment_μB": 0, "highest_filled_level": {"over_the_film's_valence_edge_eV": -0.51, "share_on_the_guest": 0.01}, "lowest_empty_level": {"over_the_film's_valence_edge_eV": 3.96, "share_on_the_guest": 0.0}, "film's_strain_energy_eV": 11.32, "atoms_within_3.6_Å_of_the_guest_xyz": "O 0.10 -0.22 -1.68; O -1.25 0.40 1.11; O 1.56 -0.87 0.67; O 0.79 1.76 0.28; O -0.48 -2.08 0.42; B -0.20 2.68 0.82; Si 0.94 -2.35 1.34; Si -1.67 -0.43 2.42; Si 1.23 -0.80 -2.64; Si 2.98 -0.65 -0.23; Si 2.36 2.26 -0.06; O -0.26 -0.92 3.12; O 2.58 -1.09 -1.72; O -1.18 3.11 0.00; O 3.26 0.92 -0.09; Si -2.02 -2.69 0.77"}, "highest_top": {"distance_from_the_lowest_site_Å": 2.3, "film's_bonds_changed_since_then": {"made": {"Si–O": 1}}, "neighbours_Å": "O 1.76, O 1.93, Si 2.58", "guest's_Bader_charge_e": 1.46, "cell's_moment_μB": 0.0, "guest's_Hirshfeld_moment_μB": 0.21, "highest_filled_level": {"over_the_film's_valence_edge_eV": 0.68, "share_on_the_guest": 0.42}, "lowest_empty_level": {"over_the_film's_valence_edge_eV": 3.04, "share_on_the_guest": 0.38}, "film's_strain_energy_eV": 3.47, "atoms_within_3.6_Å_of_the_guest_xyz": "O 0.87 -0.71 1.35; O 0.78 1.76 0.08; Si 1.65 -1.95 -0.34; B 2.05 1.77 0.80; Si 0.61 2.51 -1.44; O 0.76 1.35 -2.56; Si 0.49 -1.61 2.69; O 2.05 -1.65 -1.88; O 0.68 -3.21 -0.17; O 3.04 1.29 0.04; O -0.91 3.03 -1.43"}, "hops": [{"top_eV": 1.22, "neighbours_at_the_top_Å": "O 1.72, O 1.75, O 1.92, O 1.97, O 2.15", "next_site_eV": 0.03, "neighbours_there_Å": "O 1.69, O 1.71, O 1.85, O 1.87", "guest_moves_Å": 0.4, "film's_largest_move_Å": 4.0}, {"top_eV": 0.42, "top_is": "the highest point of a pull or a band, as no saddle converged", "neighbours_at_the_top_Å": "O 1.70, O 1.72, O 1.87, O 2.03, O 2.46", "next_site_eV": 0.07, "neighbours_there_Å": "O 1.71, O 1.82, O 1.85, O 1.90, O 2.06", "guest_moves_Å": 0.5, "film's_largest_move_Å": 0.9}, {"top_eV": 1.26, "neighbours_at_the_top_Å": "O 1.69, O 1.75, O 1.82, O 1.95, Si 2.85", "next_site_eV": 0.88, "neighbours_there_Å": "O 1.69, O 1.70, O 1.81, Si 2.42", "guest_moves_Å": 0.5, "film's_largest_move_Å": 1.6, "lesser_sites_passed": 1}, {"top_eV": 1.31, "neighbours_at_the_top_Å": "O 1.68, O 1.82, O 1.98, Si 2.25, O 2.40", "next_site_eV": 0.46, "neighbours_there_Å": "O 1.72, O 1.92, O 1.93, Si 2.35", "guest_moves_Å": 1.7, "film's_largest_move_Å": 1.3, "lesser_sites_passed": 1}, {"top_eV": 2.04, "neighbours_at_the_top_Å": "O 1.76, O 1.93, Si 2.58", "next_site_eV": 0.45, "neighbours_there_Å": "O 2.02", "guest_moves_Å": 5.8, "film's_largest_move_Å": 1.3, "lesser_sites_passed": 9}, {"top_eV": 0.68, "neighbours_at_the_top_Å": "O 2.09", "next_site_eV": 0.19, "neighbours_there_Å": "O 2.14, O 2.22", "guest_moves_Å": 4.7, "film's_largest_move_Å": 0.3, "lesser_sites_passed": 2}], "film's_bonds_changed_at_the_end": {"made": {"Si–O": 2}}, "lasting_change_in_the_film_eV": 0.0}}}, "run_times": ["further relaxations at one charge, in r²SCAN at the searches' cutoff, in our DFT code, 2 runs (111 atoms): 2,035 to 2,562 s each on 8 vCPUs (AMD EPYC, Intel Xeon).", "a stretch of the search for hops, in r²SCAN at the searches' cutoff, in our DFT code, 11 runs (111 atoms): 4 to 9,199 s each on 8 vCPUs (AMD EPYC, Intel Xeon).", "searches for saddles and their ends with a learned potential, and not DFT, 4 runs (111 atoms): 286 to 536 s each on one shared H100.", "saddles from proposed paths, in r²SCAN at the searches' cutoff, in our DFT code, 2 runs (111 atoms): 2,479 to 3,467 s each on 8 vCPUs (AMD EPYC).", "bands that could complete a lower chain, in r²SCAN at the searches' cutoff, in our DFT code, 3 runs (111 atoms): 37 to 71 s each on one H100.", "single points in r²SCAN, with the search for lower states, in our DFT code, 6 runs (110 to 111 atoms): 312 to 1,184 s each on 8 vCPUs (AMD EPYC, AMD EPYC 9755, Intel Xeon 6975P-C, Intel Xeon Platinum 8375C).", "single points in r²SCAN, then r²SCAN+rVV10, then PBEsol, with the search for lower states, in our DFT code, 5 runs (111 atoms): 66 to 652 s each on 8 vCPUs (AMD EPYC, Intel Xeon 6975P-C).", "single points in HSE06, then DD-PBE0, with the search for lower states, in our DFT code, 4 runs (111 atoms): 13 to 26 s each on one H200.", "relaxations of the film with the guest taken out, in r²SCAN at the searches' cutoff, in our DFT code, 2 runs (110 atoms): 343 to 567 s each on 4 vCPUs (AMD EPYC).", "single point with r²SCAN, then the RPA, in our DFT code, 3 runs (111 atoms): 43 to 50 s each on one H200.", "a stretch of the search for hops, in r²SCAN at the searches' cutoff, in our DFT code (111 atoms): 810 s on one H100.", "single points in HSE06, then DD-PBE0, with the search for lower states, in our DFT code (111 atoms): 39 s on one H100."]}